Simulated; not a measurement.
{"formula": "Ti3ZnIn", "space_group": "C2/m", "property": "magnetic ground state among collinear orders", "method": {"name": "r²SCAN", "program": "dft", "known_error": "On metals with no moment on V to Ni or in an f shell in our tests, it told rightly whether a magnet has a net moment or is an antiferromagnet in 4 of 7, gave moments to 7 of 18 that have no magnetic order, and made weak magnets' moments several times too large. Its competing phases and elements may have used any of our builds. Put on one zero, their energies agreed within 0.13 meV per atom in nine of ten, but about one magnetic run in fifty ended in another state."}, "notes": ["The moments are spins alone, and a site's is that within a sphere whose radius is about 0.4 of its atom's shortest bond.", "A label such as Ti1 counts that element's sites, in the structure's order.", "r²SCAN can give a metal moments that are too large, or that the real one lacks, and can choose the wrong order."], "caution": "Some of these results are doubtful; see the notes after them.", "structure": {"cell": {"a": 13.683, "b": 4.512, "c": 5.685, "beta": 96.53}, "sites": [["Ti", "4i", -0.0031, 0, 0.2419], ["Ti", "4i", 0.2032, 0, 0.6658], ["Ti", "4i", 0.3984, 0, 0.049], ["Zn", "4i", 0.1946, 0, 0.1403], ["In", "4i", 0.3987, 0, 0.5464]], "relaxed_in": "r²SCAN", "starting_structure": "a calculated one from the Alexandria database"}, "values": {"magnetic_order": "antiferromagnetic", "kind_of_order_is_decided_in_this_method": true, "net_moment_μB_per_formula_unit": 0.0, "site_moments_μB": {"Ti1": [0.87, -0.87], "Ti2": [0.48, -0.48], "Ti3": [0.6, -0.6]}, "list_of_orders": [{"order": "the ground state's order (spins opposed in all of the Ti1–Ti1 pairs at 2.69 Å, all of the Ti1–Ti2 pairs at 2.80 Å, all of the Ti3–Ti3 pairs at 2.87 Å and none of the Ti2–Ti2 pairs at 3.39 Å)", "energy_meV_per_magnetic_atom": -8.0}, {"order": "spins opposed in none of the Ti1–Ti1 pairs at 2.69 Å, all of the Ti1–Ti2 pairs at 2.80 Å and half of the Ti2–Ti2 pairs at 3.39 Å (0.3 to 0.5 μB on only 2/3 of the Ti)", "energy_meV_per_magnetic_atom": -2.4}, {"order": "spins opposed in all of the Ti1–Ti1 pairs at 2.69 Å, all of the Ti1–Ti2 pairs at 2.80 Å and all of the Ti2–Ti2 pairs at 3.39 Å (0.2 to 0.6 μB on only 2/3 of the Ti)", "energy_meV_per_magnetic_atom": -0.4}, {"order": "parallel spins (0.5 μB on only 1/3 of the Ti)", "energy_meV_per_magnetic_atom": 0}]}, "ground_state": {"method": "r²SCAN", "program": "dft", "energy_above_hull_meV_per_atom": 72}, "notes_on_the_results": {"notes": ["By their coarse meshes of k-points, the list's energies can be several meV off.", "The crystal's relaxation moved far from the starting structure.", "Spins are opposed in all of the Ti1–Ti1 pairs at 2.76 Å and in none of the Ti1–Ti3 pairs at 2.79 Å.", "This is the lowest state found from 13 collinear starts. The list's distances and energies, per Ti, are from rougher runs with fewer k-points, on the structure relaxed from parallel spins. With the two compared states relaxed and with the full k-points, this state lies 15.7 meV per Ti below parallel spins. The list leaves out further states, from +1.0 up."]}}